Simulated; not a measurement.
{"formula": "Nb", "space_group": "Im-3m", "property": "dilute substitutional solute", "of": {"solute": "Ga"}, "method": {"name": "r²SCAN supercell, relaxed in a fixed cell and corrected for its strain", "program": "dft", "known_error": "In pure non-magnetic metals, plain r²SCAN missed 22 measured heats of solution by 0.13 eV on average and up to 0.5, 32 changes of volume by 0.6 Å³ and up to 3.8, with transition metals' the worst, and 18 bindings with a vacancy by 0.07 eV and up to 0.2, and all three heats at saturation were 0.3 to 0.7 eV too high."}, "notes": ["One atom of Ga took the place of one of Nb in a supercell of 54 atoms that repeats every 9.9 Å, and the atoms were relaxed in the fixed cell.", "No site between the atoms was calculated. Each relaxation kept its starting symmetry, so a lower form with less would have been missed. Zero-point motion and the entropy of vibrations are left out."], "values": {"replaces": "Nb", "heat_of_solution_from_its_element_eV": -0.78, "heat_of_solution_at_saturation_eV": 0.35, "change_of_volume_Å3_per_solute_atom": -3.2, "strongest_binding_with_a_neighbouring_vacancy_eV": 0.41}, "structure": {"cell": {"a": 3.302}, "sites": [["Nb", "2a", 0, 0, 0]], "relaxed_in": "r²SCAN", "starting_structure": "a measured one from the Crystallography Open Database"}, "ground_state": {"method": "r²SCAN", "program": "dft", "energy_above_hull_meV_per_atom": 0, "magnetic_order": "none"}, "notes_on_the_results": {"notes": ["Its heat of solution is −0.78 eV, counted from α-Ga (space group Cmce), so dissolving it gives off heat. At saturation the heat is 0.35 eV, with a chemical potential, counted from the element at 0 K, of −1.12 eV for Ga, in equilibrium with solid Nb₃Ga₂ from the Materials Project. The higher that is, the less dissolves.", "Relaxing moves the nearest atoms: 14 Nb by 0.01 Å inwards on average. By the cell's stress and the host's bulk modulus, each atom of Ga would shrink the crystal by 3.2 Å³, or 18% of a mean atom's volume. No moment was put on the solute.", "Its binding energy with a vacancy of Nb at 3.30 Å is 0.41 eV, so they attract. There the Ga moves 0.12 Å away from the empty site. With other neighbours it is 0.34 eV for Nb at 2.86 Å. Each is counted from the solute and the vacancy in cells of their own, with every cell corrected for its strain."]}, "run_times": {"this_property": ["Choice of a supercell: 4 s on 16 vCPUs (AMD EPYC).", "r²SCAN single point, 3 runs (1 atom, 6,912 k-points): 3 to 5 s each on 4 vCPUs (AMD EPYC), summing to 12 s.", "r²SCAN single point, 8 runs: from 22 s (54 atoms, 3×3×3 k-mesh, spin-polarised) to 86 s (53 atoms, 128 k-points) on 16 vCPUs (AMD EPYC), summing to 6.6 min.", "r²SCAN relaxation in a fixed cell, 8 runs (3×3×3 k-mesh): from 17 s (54 atoms, 4 steps) to 53 s (53 atoms, 7 steps) on 16 vCPUs (AMD EPYC), summing to 4.4 min.", "Together these used 3.0 vCPU-hours.", "Its runs, timed or not, include those on the perfect crystal, but not any shared ones behind its elements' energies and its competing phases."]}}